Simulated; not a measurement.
{"formula": "K2TeCl4", "space_group": "I4/mmm", "property": "electric field gradients and quadrupole couplings", "method": {"name": "r²SCAN+rVV10", "program": "dft", "known_error": "In our tests on 74 crystals, 83 quadrupole couplings of various elements lay typically 10% from the measured ones, and within 25% four times in five, though small ones can be far off."}, "notes": ["The gradients are for atoms at rest. Vzz is the tensor's principal value of largest size. A coupling is the size of eQVzz/h, for the isotope's tabulated quadrupole moment Q (Stone, IAEA, INDC(NDS)-0833, 2021).", "Spin–orbit coupling is left out, which can move the gradients at and beside Te. In our tests it moved some heavy elements' by next to nothing, and Bi's in Bi₂Se₃ by over half.", "The remaining notes are on the crystal's structure and ground state.", "The gap of a halide in r²SCAN+rVV10 is typically 25 to 35% too narrow, by our tests."], "structure": {"cell": {"a": 7.247, "c": 7.954}, "sites": [["K", "4d", 0, 0.5, 0.25], ["Te", "2a", 0, 0, 0], ["Cl", "8h", 0.2542, 0.2542, 0]], "relaxed_in": "r²SCAN+rVV10", "starting_structure": "a calculated one from the Alexandria database"}, "values": {"sites": {"K": {"Vzz_1e21_V_per_m2": 0.21, "asymmetry": 0.0, "isotope": "39K", "quadrupole_coupling_size_MHz": 0.308, "highest_NQR_line_MHz": 0.154}, "Te": {"Vzz_1e21_V_per_m2": -162, "asymmetry": 0.0}, "Cl": {"Vzz_1e21_V_per_m2": 13.7, "asymmetry": 0.29, "Vzz_axis": "at right angles to c (towards a neighbouring Te)", "isotope": "35Cl", "quadrupole_coupling_size_MHz": 27.1, "highest_NQR_line_MHz": 13.7}}}, "ground_state": {"method": "r²SCAN+rVV10", "program": "dft", "energy_above_hull_meV_per_atom": 50, "magnetic_order": "none"}, "notes_on_the_results": {"notes": ["By Löwdin's projections, Cl's p orbital along the axis of Vzz holds 1.66 electrons, and the two across it 1.95 each on average. These counts move charge from anions to cations, so they compare only between sites with like neighbours, and to about 0.03 electron. In our tests such counts followed large changes of a gradient, but not always those of about 10%."]}, "run_times": {"this_property": ["r²SCAN+rVV10 single point with electric field gradients (7 atoms, 192 k-points): 11 s on 4 vCPUs (Intel Xeon).", "r²SCAN+rVV10 single point (7 atoms, 192 k-points): 15 s on 4 vCPUs (Intel Xeon).", "Together these used 1.7 vCPU-minutes."]}}